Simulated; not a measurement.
{"property": "hyperfine couplings of a paramagnetic defect, as ESR and ENDOR would see them", "host": "4H-SiC", "formula": "SiC", "defect": "an interstitial H next to an interstitial N", "symbol": "H_i–N_i", "charge": 1, "spin_S": "1/2", "method": "Every coupling is calculated by DFT, and not measured, in the plane-wave PAW program VASP 6.6.1 (a patched build), with the tensors as in Szász, Hornos, Marsman and Gali (Phys. Rev. B 88, 075202). Each is under its method's name: the screened hybrid HSE06; DD-PBE0, an unscreened hybrid with a share of 1/ε∞ = 0.151 of exact exchange (with ε∞ from r²SCAN in our DFT code); the meta-GGA r²SCAN; or the GGA PBEsol. With less exact exchange a trapped carrier tends to spread further. The cell has 160 sites, on r²SCAN's lattice from our DFT code, with the Γ point alone, a cutoff of 400 eV and the PAW files C, H, N and Si_GW. The starting structure and the spin came from an earlier search over sites, shapes and spins, in r²SCAN and HSE06 in our DFT code. HSE06 relaxed it at that spin, aiming at forces under 0.05 eV/Å. Each method was then made self-consistent at that one structure and spin, from HSE06's orbitals. To show the one k-point's error, which is probably smaller in the hybrids, PBEsol was also run on a 2×2×2 Monkhorst–Pack mesh. The contact term includes VASP's perturbative term for the core's polarisation at C and N, which VASP finds with a GGA's potential in every method. It leaves out the frozen core's polarisation at Si. The calculation is scalar-relativistic, with no spin–orbit coupling, and so has no g shift and no orbital term. It has no vibrations either. Nuclear spins, moments and abundances are from EasySpin's table, after Stone (IAEA INDC(NDS)-0658 and 0650).", "lab_check": "For nuclei other than transition-metal guests' own, the method passed its check against 73 measured couplings of 45 centres: HSE06's median error in a coupling's size was 7%, with 65 within 30%. DD-PBE0's was 7%, r²SCAN's 10% and PBEsol's 19%. HSE06's median error in 16 measured quadrupole couplings' sizes was 8%, and 58 of 71 centres had the point group of their source's model. Signs weren't checked, and many of the measured values were read from abstracts or from others' tables. Another 8 measured centres have no finished calculation.", "known_error": "In tests in HSE06 on a few centres, the largest coupling of the atom with the most spin changed by up to 7% in a cell twice as large (5 centres, in SiC, AlN, Si₃N₄ and HfO₂), by up to 3% with a higher cutoff and finer grids (9 centres), and by under 1% when relaxed further (10). In the first two of those tests, weaker couplings changed by up to 11% and 6%. All of those were at the Γ point. For five more centres in smaller cells of InGaZnO₄, In₂O₃ and ZnO, three of them at a mean-value point, the higher cutoff and finer grids changed none by over 4%. In narrower gaps the spin reaches further, and the errors are larger: for Se⁺ in Si, in PBEsol, 512 sites on a mesh changed the nearest Si's coupling by about 20%, and a weaker one by over a factor of two. Each PAW file was tested on a few small radicals or free ions, against all-electron X2C in PySCF in the same functional, with the coupling's operator by our own code. Each isotope below has VASP's error in a for the worst test with s-like spin, and for the worst with pure p or d spin, whose a comes from polarisation alone, where there was such a test. Those errors are percentages of the all-electron HSE06 value, and a positive one lies on the side away from zero. With p or d spin, much of r²SCAN's and PBEsol's difference from HSE06 in a is this error in the core's treatment, so b and the atoms' spins compare the functionals more fairly. The field gradients weren't tested in that way. Quadrupole couplings of B, Zn, Ga, Ge and In may be somewhat off. Searching 61 defects again, with three times the random moves, found a lower state at 7 of their 183 stable charges (4%).", "definitions": "Couplings are for H = S·A·I, with the state's whole spin S, and include the sign of the isotope's magnetic moment. The isotropic part a is the contact term. The axial part b is half of the dipolar principal value of largest size, so an axial tensor has a + 2b along its axis and a − b across it. At g = 2, 28.0 MHz splits a line by 1 mT. Vzz is the electric field gradient's principal value of largest size, and η is |Vxx − Vyy|/|Vzz|. In the methods other than HSE06, b and Vzz are from the principal values whose axes lie nearest to HSE06's. An atom's spin is the net spin, in electrons, of all the space that is nearer to it than to any other atom, so a vacancy's is shared among its neighbours. The parts by angular momentum are those within its PAW sphere, which misses much of a diffuse orbital and can take in some of a neighbour's. Places are in Å from the defect's middle. They and the axes are in the Cartesian frame of the primitive cell below. A small v is a vacancy.", "structure_in_HSE06": {"in_words": "One H lies between the sites, with 1 C at 1.09 Å. One N lies 0.71 Å from a 4-fold site of C, with 1 C at 1.35 Å and 2 Si at 1.75 to 1.77 Å. Those two atoms are 1.98 Å apart. Of the host's other atoms, these have drawn apart: C–Si from 1.88 to 2.72 Å.", "atoms_as_element_x_y_z_spin": ["H -0.85 -0.49 -0.15 0.01", "N 0.85 0.49 0.15 0.47", "C -0.23 -0.13 0.67 0.15", "Si 2.09 1.21 1.17 0.00", "Si 0.49 0.28 -1.57 0.01", "C -1.25 -2.56 0.59 0.04", "C -2.85 0.19 0.59 0.04", "Si 0.27 -1.80 1.34 0.05", "Si -1.43 1.13 1.34 0.05", "Si -1.18 -2.47 -1.32 0.00", "Si -2.73 0.21 -1.32 0.00", "C 0.37 -1.55 -1.96 0.01", "C -1.15 1.10 -1.96 0.01", "C 2.01 1.16 -2.08 0.00", "Si -2.77 -1.60 1.22 0.00"]}, "spin_on_all_atoms_by_element": {"HSE06": {"C": 0.37, "H": 0.01, "N": 0.47, "Si": 0.16}, "DD-PBE0": {"C": 0.39, "H": 0.01, "N": 0.44, "Si": 0.16}, "r²SCAN": {"C": 0.4, "H": 0.01, "N": 0.43, "Si": 0.16}, "PBEsol": {"C": 0.45, "H": 0.01, "N": 0.36, "Si": 0.18}, "PBEsol on the mesh": {"C": 0.42, "H": 0.01, "N": 0.38, "Si": 0.19}}, "isotopes": {"¹⁴N": {"I": "1", "γ/2π_MHz/T": 3.078, "Q_barn": 0.02044, "natural_abundance_percent": 99.632, "tests_on_radicals": {"with s-like spin": {"all_electron_a_in_HSE06_MHz": 127, "VASP's_error_percent": {"HSE06": 2, "r²SCAN": 13, "PBEsol": 5}}, "with pure p spin": {"all_electron_a_in_HSE06_MHz": 26.2, "VASP's_error_percent": {"HSE06": 6, "r²SCAN": 67, "PBEsol": 22}}, "VASP's_error_in_b_in_HSE06_percent": 3}}, "¹H": {"I": "1/2", "γ/2π_MHz/T": 42.577, "natural_abundance_percent": 99.9885, "tests_on_radicals": {"with s-like spin": {"all_electron_a_in_HSE06_MHz": 1440, "VASP's_error_percent": {"HSE06": 0, "r²SCAN": 1, "PBEsol": 0}}}}, "²⁹Si": {"I": "1/2", "γ/2π_MHz/T": -8.465, "natural_abundance_percent": 4.6832, "tests_on_radicals": {"with s-like spin": {"all_electron_a_in_HSE06_MHz": -416, "VASP's_error_percent": {"HSE06": 1, "r²SCAN": -5, "PBEsol": 2}}, "with pure p spin": {"all_electron_a_in_HSE06_MHz": -145, "VASP's_error_percent": {"HSE06": 3, "r²SCAN": -15, "PBEsol": 8}}, "VASP's_error_in_b_in_HSE06_percent": -1}}, "¹³C": {"I": "1/2", "γ/2π_MHz/T": 10.708, "natural_abundance_percent": 1.07, "tests_on_radicals": {"with s-like spin": {"all_electron_a_in_HSE06_MHz": 288, "VASP's_error_percent": {"HSE06": 1, "r²SCAN": 9, "PBEsol": 5}}, "with pure p spin": {"all_electron_a_in_HSE06_MHz": 83.2, "VASP's_error_percent": {"HSE06": 5, "r²SCAN": 40, "PBEsol": 19}}, "VASP's_error_in_b_in_HSE06_percent": 3}}}, "about_the_shells": "No symmetry was imposed on the runs. The approximate point group has those of the crystal's operations that keep the nearby atoms within 0.07 Å (0.2 Å in a flexible network, if its bonds match), and the main spins and their couplings within 15%, in HSE06 or on a mesh if one was run. Spins and tensors are averaged over it, since the supercell and its k-point often have less symmetry than the defect. Where they split like nuclei by more than that, the group found is too low. A shell is the nuclei of one element that lie about as far from the defect's middle and whose principal values match within about 5% of the largest, by symmetry or by chance. Its values are their mean, and its place, neighbours and axis are those of one of them. Only the defect's own atoms, those with the most spin and the most strongly coupled are given, and none that lies nearly as close to the defect's image in the next cell. The values are for one frozen structure, whose spin can be gathered on fewer atoms than ESR finds. A real centre that hops or tunnels between like distortions shows their average, and one on another of the host's sites may differ.", "approximate_point_group": "Cs", "shells": [{"nucleus": "¹⁴N", "count": 1, "role": "the defect's own and the one with the most spin in HSE06", "place_Å": "0.85 0.49 0.15", "neighbours": "1 C at 1.35 Å and 2 Si at 1.75 to 1.77 Å", "spin_on_each_atom": {"HSE06": 0.466, "DD-PBE0": 0.436, "r²SCAN": 0.432, "PBEsol": 0.364, "PBEsol on the mesh": 0.381}, "spin_in_its_sphere_in_HSE06": {"s": 0.013, "p": 0.321}, "isotropic_a_MHz": {"HSE06": 19.0, "DD-PBE0": 14.9, "r²SCAN": 27.9, "PBEsol": 8.94, "PBEsol on the mesh": 9.44}, "core's_part_of_a_in_HSE06_MHz": -25.2, "axial_b_MHz": {"HSE06": 25.2, "DD-PBE0": 23.5, "r²SCAN": 23.6, "PBEsol": 19.1, "PBEsol on the mesh": 20.0}, "principal_values_in_HSE06_MHz": [69.4, -6.31, -6.08], "axis_of_b_in_HSE06": "-0.50 0.87 0.00", "quadrupole_coupling_eQVzz/h_MHz": {"HSE06": -1.36, "DD-PBE0": -1.21, "r²SCAN": -1.19, "PBEsol": -0.88, "PBEsol on the mesh": -0.99}, "η_in_HSE06": 0.6}, {"nucleus": "¹H", "count": 1, "role": "the defect's own", "place_Å": "-0.85 -0.49 -0.15", "from_the_nearest_atom_with_the_most_spin_Å": 1.98, "neighbours": "1 C at 1.09 Å", "spin_on_each_atom": {"HSE06": 0.009, "DD-PBE0": 0.009, "r²SCAN": 0.008, "PBEsol": 0.009, "PBEsol on the mesh": 0.01}, "spin_in_its_sphere_in_HSE06": {"s": -0.003, "p": 0.001}, "isotropic_a_MHz": {"HSE06": -12.4, "DD-PBE0": -11.6, "r²SCAN": -14.3, "PBEsol": -9.88, "PBEsol on the mesh": -10.2}, "axial_b_MHz": {"HSE06": 5.69, "DD-PBE0": 5.54, "r²SCAN": 5.54, "PBEsol": 5.09, "PBEsol on the mesh": 5.21}, "principal_values_in_HSE06_MHz": [-21.8, -14.4, -1.02], "axis_of_b_in_HSE06": "0.66 0.38 0.64"}, {"nucleus": "²⁹Si", "count": 2, "place_Å": "0.27 -1.80 1.34", "from_the_nearest_atom_with_the_most_spin_Å": 2.65, "neighbours": "4 C at 1.84 to 1.88 Å", "spin_on_each_atom": {"HSE06": 0.052, "DD-PBE0": 0.05, "r²SCAN": 0.049, "PBEsol": 0.046, "PBEsol on the mesh": 0.048}, "spin_in_its_sphere_in_HSE06": {"s": 0.006, "p": 0.035, "d": 0.009}, "isotropic_a_MHz": {"HSE06": -44.2, "DD-PBE0": -42.0, "r²SCAN": -48.0, "PBEsol": -40.6, "PBEsol on the mesh": -43.6}, "axial_b_MHz": {"HSE06": -13.1, "DD-PBE0": -12.7, "r²SCAN": -12.2, "PBEsol": -11.1, "PBEsol on the mesh": -11.7}, "principal_values_in_HSE06_MHz": [-70.4, -31.5, -30.6], "axis_of_b_in_HSE06": "0.02 0.93 -0.38"}, {"nucleus": "¹³C", "count": 1, "place_Å": "-0.23 -0.13 0.67", "from_the_nearest_atom_with_the_most_spin_Å": 1.35, "neighbours": "1 H at 1.09 Å, 1 N at 1.35 Å and 2 Si at 1.87 Å", "spin_on_each_atom": {"HSE06": 0.152, "DD-PBE0": 0.152, "r²SCAN": 0.147, "PBEsol": 0.146, "PBEsol on the mesh": 0.149}, "spin_in_its_sphere_in_HSE06": {"s": 0.002, "p": 0.095}, "isotropic_a_MHz": {"HSE06": -10.7, "DD-PBE0": -9.37, "PBEsol": -4.59, "PBEsol on the mesh": -4.78}, "core's_part_of_a_in_HSE06_MHz": -21.4, "axial_b_MHz": {"HSE06": 20.5, "DD-PBE0": 20.2, "r²SCAN": 20.1, "PBEsol": 18.4, "PBEsol on the mesh": 18.7}, "principal_values_in_HSE06_MHz": [-32.8, 30.3, -29.5], "axis_of_b_in_HSE06": "-0.50 0.87 0.00"}, {"nucleus": "¹³C", "count": 2, "place_Å": "-1.25 -2.56 0.59", "from_the_nearest_atom_with_the_most_spin_Å": 3.73, "neighbours": "4 Si at 1.85 to 1.91 Å", "spin_on_each_atom": {"HSE06": 0.041, "DD-PBE0": 0.044, "r²SCAN": 0.047, "PBEsol": 0.05, "PBEsol on the mesh": 0.049}, "spin_in_its_sphere_in_HSE06": {"s": 0.003, "p": 0.024}, "isotropic_a_MHz": {"HSE06": 16.2, "DD-PBE0": 15.6, "r²SCAN": 18.7, "PBEsol": 14.5, "PBEsol on the mesh": 15.4}, "core's_part_of_a_in_HSE06_MHz": -4.61, "axial_b_MHz": {"HSE06": 4.55, "DD-PBE0": 4.86, "r²SCAN": 5.21, "PBEsol": 5.32, "PBEsol on the mesh": 5.17}, "principal_values_in_HSE06_MHz": [25.3, 11.7, 11.6], "axis_of_b_in_HSE06": "0.45 0.89 -0.01"}, {"nucleus": "¹³C", "count": 2, "place_Å": "3.51 0.21 0.55", "from_the_nearest_atom_with_the_most_spin_Å": 2.7, "neighbours": "4 Si at 1.84 to 1.91 Å", "spin_on_each_atom": {"HSE06": 0.028, "DD-PBE0": 0.028, "r²SCAN": 0.029, "PBEsol": 0.029, "PBEsol on the mesh": 0.03}, "spin_in_its_sphere_in_HSE06": {"s": 0.003, "p": 0.015}, "isotropic_a_MHz": {"HSE06": 15.1, "DD-PBE0": 14.8, "r²SCAN": 16.6, "PBEsol": 14.7, "PBEsol on the mesh": 14.5}, "core's_part_of_a_in_HSE06_MHz": -2.95, "axial_b_MHz": {"HSE06": 3.23, "DD-PBE0": 3.28, "r²SCAN": 3.44, "PBEsol": 3.18, "PBEsol on the mesh": 3.24}, "principal_values_in_HSE06_MHz": [21.5, 11.9, 11.8], "axis_of_b_in_HSE06": "0.99 -0.04 0.13"}, {"nucleus": "²⁹Si", "count": 1, "place_Å": "2.09 1.21 1.17", "from_the_nearest_atom_with_the_most_spin_Å": 1.75, "neighbours": "1 N at 1.75 Å and 3 C at 1.84 to 1.88 Å", "spin_on_each_atom": {"HSE06": -0.002, "DD-PBE0": -0.001, "r²SCAN": -0.002, "PBEsol": 0.002, "PBEsol on the mesh": 0.002}, "spin_in_its_sphere_in_HSE06": {"s": -0.002, "p": -0.006, "d": 0.005}, "isotropic_a_MHz": {"HSE06": 17.6, "DD-PBE0": 15.4, "r²SCAN": 16.8, "PBEsol": 11.0, "PBEsol on the mesh": 11.5}, "axial_b_MHz": {"HSE06": 0.3, "DD-PBE0": 0.26, "r²SCAN": 0.37, "PBEsol": 0.3, "PBEsol on the mesh": 0.32}, "principal_values_in_HSE06_MHz": [18.2, 17.3, 17.2], "axis_of_b_in_HSE06": "0.83 0.48 0.27"}, {"nucleus": "²⁹Si", "count": 1, "place_Å": "0.49 0.28 -1.57", "from_the_nearest_atom_with_the_most_spin_Å": 1.77, "neighbours": "1 N at 1.77 Å and 3 C at 1.82 to 1.88 Å", "spin_on_each_atom": {"HSE06": 0.005, "DD-PBE0": 0.006, "r²SCAN": 0.004, "PBEsol": 0.009, "PBEsol on the mesh": 0.01}, "spin_in_its_sphere_in_HSE06": {"s": -0.002, "p": -0.005, "d": 0.006}, "isotropic_a_MHz": {"HSE06": 13.9, "DD-PBE0": 12.0, "r²SCAN": 13.5, "PBEsol": 8.26, "PBEsol on the mesh": 8.44}, "axial_b_MHz": {"HSE06": -0.26, "DD-PBE0": -0.21, "r²SCAN": -0.23, "PBEsol": -0.08, "PBEsol on the mesh": -0.06}, "principal_values_in_HSE06_MHz": [14.3, 14.0, 13.3], "axis_of_b_in_HSE06": "0.78 0.45 0.44"}], "agreement_between_methods": {"about": "Each is against HSE06. The overlap is 1 − Σ|s − s′|/Σ(|s| + |s′|) over all atoms, and is 1 where their spins are the same. The counts and the mean are over the shells above that have a principal value of 5 MHz or more in HSE06, and the mean is of the changes' sizes, in the principal value whose axis lies nearest to that of HSE06's largest.", "DD-PBE0": {"overlap_of_the_atoms'_spins": 0.97, "shells_with_the_same_sign_of_a": "8 of 8", "same_strongest_shell": true, "mean_change_in_the_largest_principal_value_percent": 6}, "r²SCAN": {"overlap_of_the_atoms'_spins": 0.95, "shells_with_the_same_sign_of_a": "7 of 8", "same_strongest_shell": false, "mean_change_in_the_largest_principal_value_percent": 11}, "PBEsol": {"overlap_of_the_atoms'_spins": 0.88, "shells_with_the_same_sign_of_a": "8 of 8", "same_strongest_shell": true, "mean_change_in_the_largest_principal_value_percent": 20}}, "host_crystal": {"space_group": "P6_3mc", "primitive_cell_Å": ["3.0779 0.0000 0.0000", "-1.5390 2.6655 0.0000", "0.0000 0.0000 10.0772"], "supercell_matrix": [[0, 4, 0], [2, -1, -1], [-5, -2, 0]], "nearest_image_Å": 12.3}, "run_times": ["a rough start in PBEsol or PBEsol+U, an HSE06 relaxation, and the couplings in HSE06 and then in the three other methods, and in PBEsol on a mesh, in VASP (162 atoms): 4,518 s on 16 vCPUs (AMD EPYC)."]}